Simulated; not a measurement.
{"formula": "Sr4CoSbO8", "space_group": "Cmmm", "property": "phonon spectrum", "method": {"name": "harmonic phonons by finite displacements in r²SCAN+U", "program": "Our DFT code for the forces and phonopy 4.13 for the interpolation, with our own scripts for the force constants and sums", "known_error": "In our tests of r²SCAN, 11 of 136 crystals with a measured structure had an imaginary mode, and in 7 crystals whose lowest mode was at 20i to 73i cm⁻¹, VASP's lay within 9 cm⁻¹ of it."}, "notes": ["The force constants are from frozen waves at 8 distinct wavevectors, on a superlattice that is at least 11 Å across.", "Its magnetic state has less symmetry than its space group, as has any distortion that comes with it, which can split modes, and where it makes two kinds of one named point, the softer is listed.", "The LO–TO splitting is from Born charges and ε∞ found by perturbation theory in our DFT code with PBEsol+U, on the crystal as relaxed in PBEsol+U, with a U of 3.32 eV on Co, so the longitudinal modes and the highest frequency are less sure than the rest.", "The zone's boundary is listed only where a wave doubles the cell.", "The dispersion's lines are in the reciprocal axes of the conventional cell, and run from Γ up to the wave that doubles the primitive cell. A point with * is interpolated, which is least sure for the lowest branches, and can make a real mode imaginary. At ζ = 0 the longitudinal modes have their shift for that direction. The moments make some equivalent directions unlike. Each line is only one of those, and its indices don't say which.", "A negative frequency is an imaginary one.", "Wavevectors q are in the reciprocal axes of the conventional cell. After ≡ comes the shortest equivalent one.", "The values leave out spin–orbit coupling.", "The remaining notes are on the crystal's structure and ground state.", "In our tests on oxides, the gap in r²SCAN with a U missed measured ones by 0.5 eV on average, and was about as often too wide as too narrow.", "r²SCAN+U can choose the wrong magnetic order, or give one to a crystal that really has none."], "caution": "Some of these results are doubtful; see the notes after them.", "structure": {"cell": {"a": 5.641, "b": 12.405, "c": 5.635}, "sites": [["Sr", "4i", 0, 0.3553, 0], ["Sr", "4j", 0, 0.142, 0.5], ["Co", "2a", 0, 0, 0], ["Sb", "2c", 0.5, 0, 0.5], ["O", "4i", 0, 0.1568, 0], ["O", "4j", 0, 0.3383, 0.5], ["O", "8o", 0.2547, 0, 0.2549]], "relaxed_in": "r²SCAN+U (U = 2.3 eV on Co)", "starting_structure": "a calculated one, made by putting other elements into a structure from the Materials Project or the Crystallography Open Database and relaxing it with the learned potential PET-OMat"}, "values": {"has_imaginary_modes": null, "highest_frequency_cm-1": 764, "optical_frequencies_at_gamma_cm-1": [-12, 69, 91, 102, 108, 110, 110, 138, 140, 140, 144, 173, 192, 197, 208, 212, 230, 231, 240, 245, 255, 256, 290, 291, 296, 359, 363, 375, 376, 385, 408, 447, 459, 578, 590, 598, 674, 675, 763], "frequencies_at_zone_boundary_cm-1": {"q = (1, 0, 0) ≡ (0, 1, 0)": [-9, 64, 67, 68, 90, 94, 100, 104, 110, 136, 141, 142, 147, 152, 169, 176, 180, 190, 214, 231, 234, 240, 244, 251, 251, 288, 289, 296, 364, 374, 376, 385, 409, 417, 466, 508, 599, 622, 636, 675, 675, 763], "q = (1, 0, 1/2) ≡ (0, 1, 1/2)": [68, 82, 87, 90, 102, 106, 110, 131, 145, 146, 147, 155, 159, 161, 169, 171, 178, 182, 195, 213, 224, 243, 243, 256, 289, 296, 300, 332, 344, 360, 372, 394, 402, 421, 468, 502, 560, 603, 618, 662, 748, 757], "q = (0, 0, 1/2)": [71, 75, 79, 88, 94, 102, 110, 116, 120, 130, 154, 158, 163, 175, 175, 175, 188, 195, 204, 230, 239, 239, 251, 252, 285, 294, 322, 336, 341, 365, 368, 377, 420, 428, 451, 478, 570, 578, 618, 662, 750, 764], "q = (1/2, 1/2, 0)": [73, 76, 77, 84, 102, 108, 115, 115, 141, 143, 154, 155, 162, 163, 166, 169, 185, 185, 215, 217, 220, 248, 249, 249, 290, 292, 304, 334, 343, 365, 376, 383, 409, 427, 459, 490, 561, 596, 618, 661, 749, 762], "q = (1/2, 1/2, 1/2)": [81, 82, 87, 108, 109, 111, 111, 115, 129, 133, 136, 143, 152, 156, 179, 195, 206, 218, 242, 247, 247, 256, 258, 258, 262, 278, 278, 321, 344, 353, 390, 403, 408, 427, 447, 489, 555, 593, 675, 676, 726, 734]}, "dispersion_cm-1": {"(ζ, 0, 0)": {"ζ = 0": [-12, 0, 0, 0, 69, 100, 102, 108, 110, 110, 138, 140, 144, 173, 178, 192, 197, 208, 212, 230, 240, 245, 247, 255, 256, 290, 296, 352, 359, 375, 376, 385, 408, 422, 447, 459, 578, 590, 598, 674, 734, 763], "ζ = 1/2*": [72, 75, 82, 86, 103, 106, 108, 115, 132, 149, 150, 154, 163, 164, 165, 179, 182, 198, 207, 208, 234, 238, 249, 253, 291, 291, 310, 335, 341, 366, 372, 383, 412, 425, 473, 475, 563, 594, 618, 661, 749, 761], "ζ = 1": [-9, 64, 67, 68, 90, 94, 100, 104, 110, 136, 141, 142, 147, 152, 169, 176, 180, 190, 214, 231, 234, 240, 244, 251, 251, 288, 289, 296, 364, 374, 376, 385, 409, 417, 466, 508, 599, 622, 636, 675, 675, 763]}, "(0, ζ, 0)": {"ζ = 0": [-12, 0, 0, 0, 69, 91, 102, 108, 110, 110, 139, 140, 140, 144, 173, 192, 208, 212, 218, 230, 231, 240, 245, 255, 256, 290, 291, 296, 363, 375, 376, 385, 408, 422, 459, 509, 590, 598, 656, 674, 675, 763], "ζ = 1/2*": [40, 41, 51, 52, 86, 96, 97, 103, 106, 110, 141, 143, 148, 161, 162, 163, 189, 210, 228, 231, 236, 237, 241, 253, 254, 289, 292, 294, 366, 368, 382, 383, 409, 426, 452, 512, 599, 602, 650, 675, 675, 763], "ζ = 1": [-9, 64, 67, 68, 90, 94, 100, 104, 110, 136, 141, 142, 147, 152, 169, 176, 180, 190, 214, 231, 234, 240, 244, 251, 251, 288, 289, 296, 364, 374, 376, 385, 409, 417, 466, 508, 599, 622, 636, 675, 675, 763]}, "(0, 0, ζ)": {"ζ = 0": [-12, 0, 0, 0, 69, 91, 108, 110, 110, 116, 138, 140, 140, 173, 179, 192, 197, 208, 212, 231, 239, 240, 255, 255, 256, 290, 291, 359, 363, 364, 376, 385, 408, 423, 447, 459, 578, 590, 598, 675, 733, 763], "ζ = 1/4*": [48, 51, 63, 81, 81, 87, 106, 114, 118, 129, 143, 146, 152, 165, 176, 189, 189, 201, 219, 226, 237, 242, 244, 257, 267, 286, 319, 347, 351, 361, 377, 379, 414, 425, 449, 469, 578, 580, 607, 670, 742, 764], "ζ = 1/2": [71, 75, 79, 88, 94, 102, 110, 116, 120, 130, 154, 158, 163, 175, 175, 175, 188, 195, 204, 230, 239, 239, 251, 252, 285, 294, 322, 336, 341, 365, 368, 377, 420, 428, 451, 478, 570, 578, 618, 662, 750, 764]}}, "density_of_states": {"bin_width_cm-1": 40, "percent_of_modes": [0, 6, 12, 13, 10, 7, 11, 5, 5, 6, 5, 3, 2, 1, 3, 3, 3, 0, 3, 1], "percent_imaginary": "<0.1"}, "mean_frequency_cm-1": null, "zero_point_energy_meV_per_atom": null, "vibrational_entropy_J_per_K_mol_atoms": null, "isochoric_heat_capacity_J_per_K_mol_atoms": null}, "ground_state": {"method": "r²SCAN+U", "program": "our DFT code", "energy_above_hull_meV_per_atom": 0, "magnetic_order": "antiferromagnetic", "kind_of_order_is_decided_in_this_method": false}, "notes_on_the_results": {"notes": ["It isn't settled whether any mode is imaginary. The lowest calculated mode is 12i cm⁻¹ at Γ. That mode's stiffness is within the calculation's noise of zero. It has 67% of its kinetic energy on O and 33% on Sr. O moves furthest.", "The optical frequencies at Γ are without the shift of the longitudinal modes, which takes none above the highest.", "The sums over the modes don't count as values, since they need every mode to be real, which is in doubt. With every imaginary mode taken as a real one of the same size, the sums over the zone give a mean frequency of 290 cm⁻¹, a zero-point energy of 53.9 meV per atom, and at 298 K an entropy of 24.4 and a heat capacity of 20.6 J/(K·mol of atoms). The lowest gap in the spectrum runs from 429 to 447 cm⁻¹.", "The forces are those of its calculated antiferromagnetic order at 0 K."]}, "run_times": {"this_property": ["Our DFT code, r²SCAN+U single point, 119 runs (spin-polarised): from 25 s (28 atoms, 64 k-points) to 2.4 min (56 atoms, 32 k-points) on 16 vCPUs (AMD EPYC), summing to 2.3 h.", "Our DFT code, PBEsol+U single point, 2 runs (28 atoms, 24 k-points, spin-polarised): 15 to 23 s each on 4 vCPUs (AMD EPYC).", "Our DFT code, PBEsol+U single point (28 atoms, 120 k-points, spin-polarised): 25 s on 16 vCPUs (AMD EPYC).", "Our DFT code, PBEsol+U search for the lowest filling of the orbitals (28 atoms, 12 k-points, spin-polarised, light settings): 41 s on 4 vCPUs (AMD EPYC).", "Our DFT code, PBEsol+U relaxation (28 atoms, 24 k-points, spin-polarised, 5 steps): 15 s on 16 vCPUs (AMD EPYC).", "Our DFT code, PBEsol+U single point with band energies, 3 runs (28 atoms, 120 k-points, spin-polarised): from 22 s (bands at 15 k-points) to 39 s (bands at 63 k-points) on 16 vCPUs (AMD EPYC), summing to 99 s.", "Our DFT code, PBEsol+U DFPT permittivity and Born charges with their ground state (28 atoms, 60 k-points, further k-points of its own for the field's response, spin-polarised): 2.1 min on 16 vCPUs (AMD EPYC).", "phonopy, phonon spectrum and thermal properties from given force constants (14 atoms): 5 s on 4 vCPUs (AMD EPYC).", "phonopy, phonon density of states from given force constants (14 atoms): 2 s on 4 vCPUs (AMD EPYC).", "phonopy, phonon dispersion from given force constants (14 atoms): 1 s on 4 vCPUs (AMD EPYC).", "Together these used 38 vCPU-hours."]}}